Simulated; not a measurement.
{"formula": "CaLaMgNbO6", "space_group": "Cm", "property": "surface energy and band edges", "of": {"face": "(1 1 1)", "terminations": ["2 O, with O at 0.80 Å beneath it as cut", "2 O, with O at 0.84 Å beneath it as cut"]}, "method": {"name": "r²SCAN on a slab", "program": "dft"}, "notes": ["The cut breaks 11.3 La–O (2.49 to 3.13 Å), 4.5 Ca–O (2.45 to 2.86 Å), 4.5 Mg–O (2.09 to 2.12 Å) and 4.5 Nb–O (1.98 Å) bonds per nm², for the two new faces together.", "The slab's two sides differ, so its energy and stress are their means, and any pair of numbers is in the order of the terminations.", "The slab is bare and stoichiometric. A learned potential (PET-OMat) chose its cut.", "The remaining notes are on the crystal's structure and ground state.", "In a wide-gap oxide of Ti, V, Nb, Ta, Mo or W, the gap in r²SCAN is typically 0 to 15% below the measured edge of absorption, by our tests."], "caution": "Some of these results are doubtful; see the notes after them.", "structure": {"cell": {"a": 9.667, "b": 5.579, "c": 5.591, "beta": 125.25}, "sites": [["Ca", "2a", 0, 0, 0], ["La", "2a", 0.4983, 0, 0.4675], ["Mg", "2a", 0.7498, 0, 0.2305], ["Nb", "2a", 0.248, 0, 0.7293], ["O", "2a", 0.0082, 0, 0.5885], ["O", "2a", 0.4931, 0, 0.8812], ["O", "4b", 0.1979, 0.2443, 0.4315], ["O", "4b", 0.3032, 0.2488, 0.0255]], "relaxed_in": "r²SCAN", "starting_structure": "a calculated one from the Alexandria database", "slab": {"atoms": 60, "thickness_A": 16.8, "surface_cell": {"a": 5.58, "b": 7.9, "gamma": 90.0}}}, "values": {"mean_surface_energy_J_per_m2": null, "ionisation_energy_eV": null, "electron_affinity_eV": null}, "ground_state": {"method": "r²SCAN", "program": "dft", "energy_above_hull_meV_per_atom": 6, "magnetic_order": "none"}, "notes_on_the_results": {"notes": ["Those differ slightly, which adds to the error of any difference between the runs, and can by itself fail a check.", "As cut, the slab has an electric field inside, from a polar cut or from charge that passes between its sides, and it wasn't relaxed. Another termination of this face needn't have one. Such a field tilts a slab's levels, and makes its energy depend on its thickness. So its figures are unreliable, and none is given as a value."], "on_the_method": {"known_error": "None applies, since it gives no value."}}, "run_times": {"this_property": ["The learned potential PET-OMat, first guess at the structure, which DFT may not use (10 atoms): 13 s on 4 vCPUs (Intel Xeon).", "The learned potential PET-OMat, screening and relaxations of candidate slabs, 6 runs (at most 128 atoms): from 80 s (1 face) to 7.9 min (12 faces) on 16 vCPUs, summing to 17 min.", "r²SCAN single point, 18 runs: from 9 s (20 atoms, 72 k-points) to 6.5 min (100 atoms, 60 k-points, cell with vacuum) on 16 vCPUs, summing to 35 min.", "r²SCAN single point, 3 runs (10 atoms): from 13 s to 15 s (both of those: 108 k-points) on 4 vCPUs, summing to 42 s.", "r²SCAN single point, 2 runs (50 atoms, cell with vacuum): 78 s (16 k-points) and 7.5 min (100 k-points) on 16 vCPUs (AMD EPYC).", "r²SCAN single point with band energies, 2 runs (10 atoms, bands at 1 k-point): 6 s (48 k-points) and 9 s (60 k-points) on 4 vCPUs.", "HSE06 single point with band energies (10 atoms, 48 k-points, bands at 5 k-points): 20 s on 16 vCPUs (AMD EPYC).", "Together these used 16 vCPU-hours.", "These runs were for 8 cuts of its faces together."]}}